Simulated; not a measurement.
{"formula": "HfZr2Pd4As4", "space_group": "Pm", "property": "band gap", "method": {"name": "HSE06, without phonons or spin–orbit coupling, but for the values that name the coupling", "program": "dft", "known_error": "In our tests HSE06 closed several narrow gaps, of up to 0.3 eV, and an optical one of 0.75 eV. A zero can also be false where the real crystal has a lower symmetry."}, "values": {"band_gap_eV": 0.0, "band_gap_with_spin_orbit_eV": 0.0}, "structure": {"cell": {"a": 6.616, "b": 3.915, "c": 7.697, "beta": 90.46}, "sites": [["Hf", "1a", 0, 0, 0], ["Zr", "1a", 0.4948, 0, 0.1314], ["Zr", "1b", 0.5741, 0.5, 0.5101], ["Pd", "1a", 0.4063, 0, 0.7582], ["Pd", "1a", 0.8936, 0, 0.3814], ["Pd", "1b", 0.1844, 0.5, 0.2595], ["Pd", "1b", 0.6774, 0.5, 0.8798], ["As", "1a", 0.2901, 0, 0.4461], ["As", "1a", 0.8148, 0, 0.6961], ["As", "1b", 0.2694, 0.5, 0.936], ["As", "1b", 0.785, 0.5, 0.194]], "relaxed_in": "r²SCAN", "starting_structure": "a calculated one from the Open Quantum Materials Database"}, "ground_state": {"method": "r²SCAN", "program": "dft", "energy_above_hull_meV_per_atom": 1, "band_gap_eV": 0.0, "band_gap_with_spin_orbit_eV": 0.0, "magnetic_order": "none"}, "notes_on_the_results": {"notes": ["The valence and conduction bands overlap, by at least 0.41 eV.", "When HSE06 is made self-consistent with spin–orbit coupling, any gap is still under 0.05 eV."]}, "run_times": {"this_property": ["HSE06 single point with band energies (11 atoms, 72 k-points, bands at 12 k-points): 53 s on 16 vCPUs (AMD EPYC).", "HSE06+SOC single point with band energies (11 atoms, 72 k-points, bands at 3 k-points): 3.0 min on 32 vCPUs (AMD EPYC).", "Together these used 1.9 vCPU-hours."]}}